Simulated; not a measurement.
{"formula": "KAs2F7", "space_group": "P2_1/c", "property": "refractive index and optical absorption", "method": {"name": "r²SCAN+rVV10 by independent particles, moved to HSE06's gap, without excitons, local fields, phonons or spin–orbit coupling", "program": "dft", "known_error": "In our tests on 54 crystals with direct gaps over 1.2 eV, it missed the refractive index measured below the gap by 3% on average, while Abbe numbers were about a quarter too high, and absorption near the edge was often only half the measured."}, "notes": ["Local fields would lower the index and the absorption most for light polarised perpendicular to its layers. In our tests on four layered semiconductors, that index less the one within the layers was 0.2 to 0.6 too high, so a large birefringence may be half the real one, and a small one many times too small or of the wrong sign.", "The onsets rest on HSE06's gap, which is too narrow in such halides, and leave out excitons, which lower a real edge and so take back part of that error. In our tests on five, that gap lay from 1.5 eV under the measured edge of absorption to 0.3 above it.", "Coordinates of k are in the reciprocal axes of the conventional cell.", "The remaining notes are on the crystal's structure and ground state.", "The gap of a halide in r²SCAN+rVV10 is typically 25 to 35% too narrow, by our tests."], "values": {"refractive_index_at_long_wavelengths": 1.55, "electronic_permittivity": 2.41, "refractive_index_at_589_nm": 1.57, "refractive_index_at_589_nm_by_polarisation": {"at 6° from c": 1.56, "nearly perpendicular to the bc plane": 1.57, "along b": 1.58}, "birefringence_at_long_wavelengths": 0.022, "birefringence_at_589_nm": 0.024, "abbe_number": 49, "onset_of_direct_absorption_at_1_per_μm_eV": 6.46, "onset_above_band_gap_eV": 0.08, "onset_of_direct_absorption_at_10_per_μm_eV": 6.67, "direct_absorption_at_589_nm_per_μm": 0, "efficiency_of_an_ideal_solar_cell_0.5_μm_thick_by_direct_absorption_percent": 0.0}, "structure": {"cell": {"a": 10.621, "b": 7.247, "c": 8.534, "beta": 110.52}, "sites": [["K", "4e", 0.0804, 0.1537, 0.2242], ["As", "4e", 0.2301, 0.6836, 0.1683], ["As", "4e", 0.4067, 0.1691, 0.1241], ["F", "4e", 0.064, 0.6813, 0.601], ["F", "4e", 0.1354, 0.5051, 0.214], ["F", "4e", 0.181, 0.6273, 0.9542], ["F", "4e", 0.2337, 0.2068, 0.0172], ["F", "4e", 0.3712, 0.4988, 0.2015], ["F", "4e", 0.3742, 0.117, 0.3066], ["F", "4e", 0.3852, 0.5629, 0.5541]], "relaxed_in": "r²SCAN+rVV10", "starting_structure": "a calculated one from the Materials Project"}, "ground_state": {"method": "r²SCAN+rVV10", "program": "dft", "energy_above_hull_meV_per_atom": 0, "magnetic_order": "none"}, "notes_on_the_results": {"notes": ["Every transition is moved up by 1.03 eV, which makes the least direct gap 6.43 eV, as in HSE06. The band gap in HSE06 is 6.38 eV, and without phonons nothing is absorbed between the two.", "The transition across r²SCAN+rVV10's least direct gap, at the zone-boundary point k = (0.5, 0, 0), is weak: its Kane energy 2|p|²/m is 0.06 eV, as a mean over polarisations. That is summed over the 2 transitions within about 0.03 eV of the lowest. The first transition at that point whose mean Kane energy is 1 eV or more lies 0.34 eV higher.", "Some polarisation reaches 1 per μm at 6.43 eV, and at 6.67 eV all of them do, a spread of 0.24 eV. The first polarisation lies at 32° from c and the last at 47° from a, 84° apart.", "Up to 13 eV, the mean ε₂, smoothed by 0.1 eV, has 5 peaks, of which the lowest in energy and the most prominent are 1.6 at 7.1 eV, 2.6 at 8.0 eV, 2.3 at 9.3 eV and 1.9 at 10.1 eV."]}, "run_times": {"this_property": ["HSE06 single point with band energies (40 atoms, 12 k-points, bands at 7 k-points): 57 s on 16 vCPUs (AMD EPYC).", "r²SCAN+rVV10 single point with independent-particle optics (40 atoms, 36 k-points, 18-point k-mesh for the optics, 303 bands, k·p interpolation between the k-points): 51 s on 16 vCPUs (AMD EPYC).", "r²SCAN+rVV10 single point with independent-particle optics (40 atoms, 36 k-points, 1 k-point for the optics, 79 empty bands): 35 s on 16 vCPUs (AMD EPYC).", "Together these used 38 vCPU-minutes."]}}